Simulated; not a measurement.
{"formula": "Mg3Zn2Ga3", "space_group": "Cmcm", "property": "electric field gradients and quadrupole couplings", "method": {"name": "r²SCAN", "program": "dft", "known_error": "In our tests on 74 crystals, 83 quadrupole couplings of various elements lay typically 10% from the measured ones, and within 25% four times in five, though small ones can be far off."}, "notes": ["The gradients are for atoms at rest. Vzz is the tensor's principal value of largest size. A coupling is the size of eQVzz/h, for the isotope's tabulated quadrupole moment Q (Stone, IAEA, INDC(NDS)-0833, 2021). A site's number counts its element's sites in the structure's order."], "caution": "Some of these results are doubtful; see the notes after them.", "structure": {"cell": {"a": 4.194, "b": 9.978, "c": 13.857}, "sites": [["Mg", "4c", 0, 0.1485, 0.25], ["Mg", "8f", 0, 0.4246, 0.1158], ["Zn", "8f", 0, 0.2863, 0.6064], ["Ga", "4c", 0, 0.8666, 0.25], ["Ga", "8f", 0, 0.1148, 0.0402]], "relaxed_in": "r²SCAN", "starting_structure": "a calculated one from the Alexandria database"}, "values": {"sites": {"Mg1": {"Vzz_1e21_V_per_m2": 0.58, "asymmetry": 0.1, "isotope": "25Mg", "quadrupole_coupling_size_MHz": 2.79, "highest_NQR_line_MHz": 0.836}, "Mg2": {"Vzz_1e21_V_per_m2": 0.66, "asymmetry": 0.19, "isotope": "25Mg", "quadrupole_coupling_size_MHz": 3.17, "highest_NQR_line_MHz": 0.945}, "Zn": {"Vzz_1e21_V_per_m2": 3.18, "asymmetry": 0.22, "isotope": "67Zn", "quadrupole_coupling_size_MHz": 9.38, "highest_NQR_line_MHz": 2.79}, "Ga1": {"Vzz_1e21_V_per_m2": -1.98, "asymmetry": 0.68, "Vzz_axis": "along b", "isotope": "69Ga", "quadrupole_coupling_size_MHz": 8.2, "highest_NQR_line_MHz": 4.4}, "Ga2": {"Vzz_1e21_V_per_m2": 5.15, "asymmetry": 0.03, "Vzz_axis": "towards a neighbouring Zn", "isotope": "69Ga", "quadrupole_coupling_size_MHz": 21.3, "highest_NQR_line_MHz": 10.6}}}, "ground_state": {"method": "r²SCAN", "program": "dft", "energy_above_hull_meV_per_atom": 38, "magnetic_order": "none"}, "notes_on_the_results": {"notes": ["By Löwdin's projections, Ga1's p orbital along the axis of Vzz holds 1.24 electrons, and the two across it 1.14 each on average; Ga2's p orbital along the axis of Vzz holds 0.97 electrons, and the two across it 1.10 each on average. These counts move charge from anions to cations, so they compare only between sites with like neighbours, and to about 0.03 electron. In our tests an imbalance of under 0.2 electron followed the gradient poorly.", "At Mg1, Mg2 and Zn, a coarser mesh of k-points may change the gradient by up to a quarter, or by 0.04 × 10²¹ V/m² where it is small."]}, "run_times": {"this_property": ["r²SCAN single point with electric field gradients, 2 runs (16 atoms): 15 s (324 k-points) and 26 s (768 k-points) on 16 vCPUs (AMD EPYC).", "r²SCAN single point (16 atoms, 324 k-points): 27 s on 16 vCPUs (AMD EPYC).", "Together these used 18 vCPU-minutes."]}}